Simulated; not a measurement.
{"what": "The least recoil energy that knocks SiF off a surface, as in sputtering and in the ion step of plasma atomic layer etching", "surface": "bare Si(100), with buckled dimers (p(2×2)), then modified (added HF: 4 in the cell, or 3.4 per nm²)", "kick": "It's given to the group SiF, led by its Si, along the outward normal. All its atoms get the same velocity, whereas a real collision usually hits one. Of a recoil of the Si alone, only 60% would be the motion of the group as a whole, so its threshold could be quite different.", "series": "Other records change the material, its ending, the modifier, its coverage, the kicked atoms or the angle.", "method": "Born–Oppenheimer molecular dynamics in plane-wave PAW DFT, with r²SCAN in VASP, a cutoff of 400 eV and no dipole correction. It has a shifted 2×2 mesh, Gaussian smearing of 0.08 eV, whose free energy it follows, and the PAW files F, H and Si.", "search": "The kicked atoms are given one common velocity, and the rest start still, at 0 K. Velocity Verlet moves them on VASP's forces, with no thermostat and a time step that keeps each move under about 0.1 Å. As bonds stretch, the electrons are solved again from spin-polarised starts, and a lower state is taken. A trial near the threshold then goes back to about where that state became the lower. The energy that it still gains is added to the outward motion of the kicked atoms and their ligands. A trial ends once the leading atom has turned back, or has come clear, with whatever it carries, by 2.5 Å more than the covalent radii's sum and at least 4 Å, or by 0.8 Å less once it's over the whole slab and pulled by under 0.2 eV/Å. One that does neither in 1.6 ps or 700 steps, or that nears the slab's next image, counts as not leaving. One that is clear counts as leaving if it has energy to spare. That is its kinetic energy along the normal, less the binding that remains and the numerical drift of the total energy, of which a hot molecule, or one with atoms that weren't kicked, is charged only its rise's share. The binding comes from the slab and the fragment calculated apart, each neutral and as it stands. Kicks are tried until one that takes it off and one that doesn't lie within 6%. That assumes that a stronger kick never does less, which can fail where the atom runs into others or can take them with it. Where that seemed likely, a weaker kick was tried too.", "limits": "This is one site and one direction, and counts only the first flight. What leaves is taken to be neutral, and the electrons stay in their lowest state that was found. Their total spin is free to change, which a real flight may be too quick for, and would then cost more. There are no vibrations, which would spread the threshold, and no spin–orbit coupling, which would lower it for a heavy open-shell atom. It isn't the ion energy at which sputtering begins, since an ion passes on only part of its energy, and that has to be turned outwards.", "check_against_measurements": "Three thresholds in r²SCAN were checked against electron-beam damage. A threshold's largest part is the energy to free an atom, which was checked by 24 elements' cohesive energies, without zero-point or spin–orbit terms. In r²SCAN those are a mean of 0.36 eV (6%) off, and the differences between elements 0.51 eV (25%), of which 94% have the right sign. The three thresholds meet the marks that were set beforehand, but those differences miss theirs, of 20%, so a comparison between elemental solids is rough. Si's own cohesive energy is 4.67 eV, 0.2% over its sublimation enthalpy at 298 K (CODATA, 1989). Its bonds to other elements weren't checked.", "slab": "F₄H₂₀Si₅₆, over 118 Å². The slab was cut from the bulk crystal, with 7 atomic layers and an H-capped back. The lowest 2 layers and their H are held. Of the surface before its modification: The p(2×2) buckling stands in for the real face's closely related c(4×2). The modified layer is the lowest, in r²SCAN+rVV10 in our DFT code, of those that learned potentials proposed after 9,002 trial structures. A plasma leaves a layer that is less ordered, and often thicker. Its lattice is r²SCAN+rVV10's, from our DFT code. Its free atoms were relaxed in r²SCAN in VASP, to a largest force of 0.02 eV/Å.", "threshold_in_r²SCAN": {"eV": 8.44, "between_eV": [8.215, 8.667], "found": "as the middle of those two kicks, to within 2.7%", "the_Si_leaves_just_above_it_as": "SiF", "ratio_to_the_frozen_removal_energy": 1.32, "note": "After a kick of 8.215 eV, SiF turns back, with any bonds to the slab stretched far or broken. It then still has 1.0 eV of sideways motion, and wasn't followed further, so it might bounce off, and a kick under this threshold remove it in the end."}, "the_kicked_atoms": {"about": "In r²SCAN, before the kick. Bonds are judged by distance, up to 1.25 times the covalent radii's sum, but none is counted between a compound's cations, and only one for an H on a non-metal. Bader's charges scatter by about 0.1 e between like atoms, and divide a bond between the host's own atoms unreliably.", "kicked_mass_Da": 47.1, "depth_of_the_Si_under_the_highest_atom_Å": 1.51, "bonds_to_the_rest_Å": {"Si–Si": [2.35, 2.35, 2.41]}, "bonds_within_the_group_Å": {"Si–F": [1.62]}, "Bader_charges_e": {"the_kicked_Si": 0.78, "the_whole_group": -0.08, "mean_of_the_atoms_that_hold_it": {"Si": 0.2}}, "the_slab's_gap_on_these_k_points_eV": 1.56}, "frozen_removal_energy": {"about": "The energy to take the kicked atoms far away with every atom frozen, theirs and the slab's, as single points on the r²SCAN structure. The slab and the free atoms are each neutral, and each the lowest that a few starting spins led to. The other methods start from r²SCAN's electronic states, and only rVV10 has long-range dispersion. Nothing relaxes, so it's more than a desorption energy.", "eV": {"r²SCAN": 6.39, "r²SCAN+rVV10": 6.57, "PBEsol": 6.39, "RPBE": 5.68, "HSE06": 6.46}, "the_methods": "agree that it costs energy", "spread_eV": 0.88, "spread_%_of_r²SCAN's": 13.8, "moments_in_r²SCAN_μB": {"free SiF": 1, "the slab that is left": 1.0}}, "trials_in_r²SCAN": [{"kick_eV": 8.215, "outcome": "the Si turned back, while still moving fast sideways", "after_fs": 240, "steps_calculated": 168, "highest_rise_of_the_group's_centre_Å": 4.04, "gained_by_changes_of_spin_state_eV": 0.06, "drift_of_the_total_energy_%_of_the_kick": 1.3}, {"kick_eV": 8.667, "outcome": "SiF leaves", "after_fs": 162, "steps_calculated": 127, "highest_rise_of_the_group's_centre_Å": 4.57, "drift_of_the_total_energy_%_of_the_kick": 0.8}, {"kick_eV": 9.253, "outcome": "SiF leaves", "after_fs": 124, "steps_calculated": 92, "highest_rise_of_the_group's_centre_Å": 4.4, "drift_of_the_total_energy_%_of_the_kick": 1.3}], "tests_of_the_method": {"The frozen removal energy in r²SCAN on a Γ-centred 3×3 mesh": {"eV": 6.39, "difference_eV": 0.0, "difference_%": 0.0}}, "structure": {"about": "In Å, with atoms counted from 0.", "cell": [[10.872, 0.0, 0.0], [0.0, 10.872, 0.0], [0.0, 0.0, 24.4]], "symbols": ["Si", "Si", "Si", "Si", "Si", "Si", "Si", "Si", "Si", "Si", "Si", "Si", "Si", "Si", "Si", "Si", "H", "H", "H", "H", "H", "H", "H", "H", "H", "H", "H", "H", "H", "H", "H", "H", "Si", "Si", "Si", "Si", "Si", "Si", "Si", "Si", "Si", "Si", "Si", "Si", "Si", "Si", "Si", "Si", "Si", "Si", "Si", "Si", "Si", "Si", "Si", "Si", "Si", "Si", "Si", "Si", "Si", "Si", "Si", "Si", "Si", "Si", "Si", "Si", "Si", "Si", "Si", "Si", "F", "F", "H", "H", "F", "F", "H", "H"], "positions": [[5.436, 5.436, 2.928], [8.154, 8.154, 2.928], [5.436, 0.0, 2.928], [8.154, 2.718, 2.928], [0.0, 5.436, 2.928], [2.718, 8.154, 2.928], [0.0, 0.0, 2.928], [2.718, 2.718, 2.928], [9.513, 6.795, 4.287], [1.359, 9.513, 4.287], [9.513, 1.359, 4.287], [1.359, 4.077, 4.287], [4.077, 6.795, 4.287], [6.795, 9.513, 4.287], [4.077, 1.359, 4.287], [6.795, 4.077, 4.287], [4.622, 4.638, 2.007], [6.25, 6.233, 2.007], [7.356, 7.339, 2.007], [8.951, 8.968, 2.007], [4.644, 10.056, 2.0], [6.227, 0.815, 2.0], [7.338, 1.927, 2.0], [8.969, 3.509, 2.0], [0.791, 6.251, 2.0], [10.08, 4.62, 2.0], [3.533, 8.945, 2.0], [1.903, 7.362, 2.0], [0.814, 0.798, 2.007], [10.057, 10.074, 2.007], [1.92, 1.904, 2.007], [3.515, 3.532, 2.007], [8.176, 5.413, 5.644], [0.021, 8.133, 5.644], [8.131, 0.023, 5.644], [10.851, 2.739, 5.644], [2.695, 5.458, 5.644], [5.415, 8.175, 5.644], [2.74, 10.849, 5.644], [5.456, 2.697, 5.644], [1.357, 6.797, 7.079], [4.079, 9.511, 7.079], [1.361, 1.357, 6.922], [4.075, 4.079, 6.923], [6.797, 6.793, 6.922], [9.511, 9.515, 6.923], [6.793, 1.361, 7.079], [9.515, 4.075, 7.079], [0.0, 5.436, 8.476], [2.718, 8.154, 8.476], [0.0, 0.001, 8.243], [2.718, 2.718, 8.242], [5.436, 5.437, 8.243], [8.154, 8.154, 8.242], [5.436, 10.872, 8.476], [8.154, 2.718, 8.476], [4.14, 6.721, 9.728], [6.868, 9.449, 9.726], [4.003, 1.423, 9.727], [6.731, 4.151, 9.727], [9.439, 6.859, 9.727], [1.296, 9.587, 9.727], [9.576, 1.286, 9.728], [1.432, 4.014, 9.726], [3.216, 4.938, 10.954], [5.95, 7.64, 10.92], [2.219, 0.499, 10.954], [4.922, 3.233, 10.919], [7.655, 5.935, 10.954], [10.358, 8.668, 10.919], [8.652, 10.373, 10.954], [0.514, 2.204, 10.92], [5.334, 2.82, 12.429], [0.103, 2.617, 12.43], [2.582, 0.136, 12.351], [2.854, 5.299, 12.351], [5.539, 8.053, 12.43], [10.77, 8.256, 12.429], [8.29, 10.735, 12.351], [8.017, 5.572, 12.351]], "held_atoms": [0, 1, 2, 3, 4, 5, 6, 7, 8, 9, 10, 11, 12, 13, 14, 15, 16, 17, 18, 19, 20, 21, 22, 23, 24, 25, 26, 27, 28, 29, 30, 31], "kicked_atoms": [65, 76], "direction_of_the_kick": [0, 0, 1], "moves_of_over_0.2_Å_by_the_end_of_the_trial_at_8.667_eV": {"Si 52": [0.11, 0.09, 0.17], "Si 53": [-0.09, -0.12, 0.18], "Si 56": [0.25, 0.39, -0.08], "Si 57": [-0.39, -0.25, -0.08], "Si 59": [0.11, 0.0, 0.3], "Si 60": [0.0, -0.11, 0.3], "Si 62": [-0.13, -0.07, 0.15], "Si 63": [0.07, 0.13, 0.15], "Si 64": [0.19, 0.31, 0.02], "Si 65": [0.46, -0.46, 4.74], "Si 68": [0.32, -0.32, 0.52], "Si 70": [-0.31, -0.19, 0.03], "H 75": [0.1, 0.25, 0.02], "F 76": [1.74, -1.71, 4.31], "H 78": [-0.25, -0.09, 0.02], "H 79": [0.77, -0.77, 0.08]}}, "run_times": ["r²SCAN relaxation in VASP (80 atoms): 348 s on 32 vCPUs (AMD EPYC).", "single point in VASP (r²SCAN), 7 runs (78 to 80 atoms): 118 to 825 s each on 32 vCPUs (AMD EPYC, Intel Xeon).", "single points of a free atom or molecule in VASP, in several spin states (r²SCAN), 4 runs (2 atoms): 45 to 60 s each on 16 vCPUs (AMD EPYC, Intel Xeon).", "a leg of a r²SCAN trajectory in VASP, 11 runs (80 atoms): 2,039 to 4,780 s each on 32 vCPUs (AMD EPYC, Intel Xeon).", "single points in VASP (r²SCAN, r²SCAN+rVV10, PBEsol, RPBE), 2 runs (78 to 80 atoms): 147 to 365 s each on 32 vCPUs (AMD EPYC).", "single points of a free atom or molecule in VASP, in several spin states (r²SCAN, r²SCAN+rVV10, PBEsol, RPBE) (2 atoms): 68 s on 16 vCPUs (AMD EPYC).", "r²SCAN single point in VASP, with Bader's charges by critic2 (80 atoms): 137 s on 32 vCPUs (AMD EPYC).", "single points in VASP (r²SCAN, HSE06), 2 runs (78 to 80 atoms): 699 to 1,179 s each on 32 vCPUs (AMD EPYC, Intel Xeon).", "single points of a free atom or molecule in VASP, in several spin states (r²SCAN, HSE06) (2 atoms): 59 s on 16 vCPUs (AMD EPYC)."]}